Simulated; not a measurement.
{"step": "Al(CH3)3F* → Al(CH3)2F* + CH3*", "face": "Mo(321)", "about": "Part of a network of reactions for the thermal atomic layer deposition of Mo on itself. The slab was cut from the crystal at rev-vdW-DF2's lattice (a = 3.149 Å), and is 8.2 Å thick, with its lowest 45% of atoms held. It has narrow (110) terraces, between close-packed steps. In rev-vdW-DF2's tests of this slab with Cl, CO and an adatom, a finer k-mesh than the energies' moved an energy of adsorption by up to 0.02 eV (0.9%), a wider cell (where the site was the same) by 0.010 eV (0.5%), and more held layers by 0.007 eV (0.4%), where the percentages are of those energies' mean size.", "method": "Plane-wave PAW DFT in our DFT code. rev-vdW-DF2 made the structures and vibrations, from starts that learned potentials proposed, and r²SCAN+rVV10, optB88-vdW and RPBE are single points on those structures. optB88-vdW is close kin to rev-vdW-DF2, so their agreement shows little, and RPBE has no dispersion, so it binds large fragments too weakly. A star marks what is adsorbed. Each fragment is alone in its cell on a clean face, where a film that grows is crowded and rough. Energies are electronic, with no zero-point energy unless they say so. The slab is Mo66, with its lowest 30 atoms held, in a cell of 1.11 nm² by 27.5 Å, with a dipole correction. Its k-mesh is 2×2 shifted for structures and 3×3 for energies, which are extrapolated from a Gaussian smearing of 0.2 eV. Each energy had a search for lower electronic states. rev-vdW-DF2's also tested for a magnet, and the other methods have spin only where it found one. Wavenumbers are with the slab held still, so by the reduced mass the stretch of a bond to one of its atoms is too low, by up to about half where that atom is much the lighter. Reactants and products are each at their lowest found, and apart, from runs that aren't among those timed here. Atoms count as bonded within 1.22 times the sum of their covalent radii plus 0.1 Å, and hollows of different stacking aren't told apart.", "search": "The learned potential PET-MAD began 18 scans and 40 guesses with the bonds half made, and refined the lowest, which it also tried at 24 other places. Another learned potential climbed from 32 copies of the lowest tops. A second search began from a low pose of Al(CH3)3F* that DFT had relaxed, and DFT also tried pulling that apart. DFT tried 4 of the lowest paths, and a lower one may exist. Moves between sites and conformers are taken to be faster than the step. One calculator jumped between all these structures, which is the likely cause of any warning on its trajectory's energy.", "known_errors": ["Against 15 barriers of small molecules on Ru, Rh, Ir and NiAl, derived from measurements (three are those of functionals that match molecular beams, one of them RPBE), the mean absolute error was 0.41 eV (46% of the mean size) in rev-vdW-DF2, 0.50 (55%) in r²SCAN+rVV10, 0.35 (39%) in optB88-vdW and 0.16 (18%) in RPBE. On average rev-vdW-DF2 put the 7 from the gas 0.56 eV (77%) too low, the 5 splittings on the surface 0.29 eV (31%) too low and the 3 recombinations 0.28 eV (22%) too high. In rev-vdW-DF2, 29 differences between them of over 0.2 eV (0.87 on average) were 58% off, and 86% had the right sign. So rev-vdW-DF2 missed our pass mark (0.2 eV and 25%, with differences under 50% off and 85% right in sign). RPBE met it. Trends between faces are barely tested. No measured case had a halogen, a precursor or a large ligand, or was on Mo or a silicide.", "In all 26 whole reactions that were checked against tabulated enthalpies (of metal halides, carbonyls and RuO₄), all four methods put the way from the gaseous precursor to the film too far uphill, by a mean 1.6 to 1.9 eV a molecule (47% to 57% of the mean size). Their spread doesn't show this error, and how it's shared among the steps is unknown.", "A random 162 steps were searched again on PET-MAD alone, about three times as hard and from another seed. In rev-vdW-DF2 its top was over 0.1 eV lower (about 14% of a typical barrier) in 24, and that much higher in 11. Only 10 of the lower ones were converged saddles that lead to the products, and those were at most 0.5 eV lower.", "As a test of the program alone, VASP made r²SCAN+rVV10 single points on the same structures for 1099 steps of smaller fragments without spin. Its barriers differed from our DFT code's by a mean 0.004 eV (0.6% of their mean size), and by at most 0.03."], "outcome": "The top is a saddle that was converged on DFT's forces, with a negative curvature along its mode. DFT relaxations from its two sides gave the structures before and after it. Those could stop at 0.05 eV/Å, so either may be a shelf and no true minimum. The Al–C distance is already 2.62 Å in the minimum before this saddle, as such a bond is stretched in the reactant too.", "top_above_the_reactants_eV": {"rev-vdW-DF2": 0.03, "r²SCAN+rVV10": 0.03, "optB88-vdW": 0.03, "RPBE": 0.03, "range": "0.00 eV, of values near zero (0.00 eV without RPBE)"}, "reaction_energy_eV": {"rev-vdW-DF2": -1.26, "r²SCAN+rVV10": -1.45, "optB88-vdW": -1.22, "RPBE": -1.25, "range": "0.23 eV, 18% of their mean size (0.23 eV without RPBE)", "signs": "agree"}, "rates": {"about": "By transition-state theory, at kT/h over the highest in free energy of the top and the two sides, with no tunnelling, diffusion or count of equivalent paths. Where two fragments meet, a constant is per site, and is to be multiplied by both coverages. The adsorbate's atoms vibrate harmonically on a rigid slab, with imaginary modes and those under 50 cm⁻¹ raised to that, which understates the entropy of what is loosely bound.", "°C": [200, 300, 400], "forward": {"rev-vdW-DF2_zero_point_change_to_the_top_eV": -0.02, "rev-vdW-DF2_prefactor_over_the_top_at_300_°C_per_s": "6.9e+12", "log10_rate_constant_per_s": {"rev-vdW-DF2": [12.7, 12.8, 12.8], "r²SCAN+rVV10": [12.7, 12.7, 12.8], "optB88-vdW": [12.7, 12.8, 12.8], "RPBE": [12.8, 12.8, 12.8], "range": [0.1, 0.1, 0.0], "range_without_RPBE": [0.0, 0.1, 0.0]}}, "backward": {"rev-vdW-DF2_zero_point_change_to_the_top_eV": 0.01, "rev-vdW-DF2_prefactor_over_the_top_at_300_°C_per_s": "1.4e+13", "log10_rate_constant_per_s": {"rev-vdW-DF2": [-0.7, 1.8, 3.5], "r²SCAN+rVV10": [-2.7, 0.1, 2.0], "optB88-vdW": [-0.2, 2.1, 3.8], "RPBE": [-0.5, 1.9, 3.6], "range": [2.5, 2.0, 1.8], "range_without_RPBE": [2.5, 2.0, 1.8]}}}, "in_rev-vdW-DF2": {"apart": {"Al(CH3)3F*": "Al to 3 Mo; C to 2 Mo; H to 1 Mo; C to 1 Mo; F to 1 Mo", "Al(CH3)2F*": "Al to 5 Mo; C to 1 Mo; F to 1 Mo", "CH3*": "C to 2 Mo"}, "along_the_path": {"before": {"eV_against_the_top_on_the_structures_mesh": -0.02, "parting_Al1–C2_Å": 2.62, "bonded": "Al to 3 Mo; C to 2 Mo; H to 1 Mo; C to 1 Mo; F to 1 Mo"}, "top": {"eV_against_the_top_on_the_structures_mesh": 0.0, "parting_Al1–C2_Å": 2.8, "bonded": "Al to 3 Mo; C to 2 Mo; H to 1 Mo; C to 1 Mo; F to 1 Mo"}, "after": {"eV_against_the_top_on_the_structures_mesh": -0.22, "parting_Al1–C2_Å": 3.25, "bonded": "Al to 3 Mo; C to 3 Mo; H to 1 Mo; C to 1 Mo; F to 1 Mo"}}, "at_the_top": {"bonds_to_the_slab_Å": {"Al1–Mo(s)": [2.62, 2.94, 3.11], "C2–Mo(s)": [2.35, 2.38], "H4–Mo(s)": [2.04], "C6–Mo(s)": [2.35], "F14–Mo(s)": [2.2]}, "own_bonds_Å": {"C2–H4": 1.15, "Al1–C6": 2.13, "Al1–C10": 1.96, "Al1–F14": 1.81}, "bader_charge_e": -0.72, "bader_charges_e": {"Al1": 2.04, "C2": -0.51, "C6": -0.7, "C10": -0.71, "F14": -0.85}, "work_function_eV": {"clean": 4.45, "with_it": 4.3}, "d_band_centre_of_the_bonded_atoms_when_clean_eV": -0.18, "largest_move_of_a_slab_atom_Å": 0.18, "wavenumbers_cm-1": "127i 55 60 83 90 121 154 183 218 226 235 261 275 322 385 419 483 541 569 599 645 665 670 718 1188 1192 1204 1328 1339 1385 1395 1405 1407 2430 2759 2832 2900 2916 2929 2975 3002 3006", "structure_Å": "Al1 0.00 0.00 2.13; C2 -0.37 -2.55 1.04; H3 -1.36 -3.07 1.09; H4 0.34 -3.46 1.01; H5 -0.19 -2.21 2.08; C6 0.31 2.10 2.29; H7 0.89 2.90 1.76; H8 1.00 1.81 3.11; H9 -0.57 2.57 2.76; C10 -1.05 -0.50 3.71; H11 -2.10 -0.67 3.44; H12 -0.68 -1.41 4.21; H13 -1.04 0.31 4.46; F14 1.74 -0.51 2.24; Mo(s) -0.68 -0.89 -0.59; Mo(s) 2.32 -0.47 0.11; Mo(s) 0.25 1.51 0.01; Mo(s) 1.23 -2.80 -0.70"}}, "notes_on_the_results": {"doubts": ["Al(CH3)3F* is 0.19 eV higher in rev-vdW-DF2 in the lowest pose found with no bond past the usual limit."]}, "run_times": ["a search for a fragment's poses with the learned potential PET-MAD (80 atoms): 530 s on 16 vCPUs (AMD EPYC).", "a search for a step's saddles with the learned potential PET-MAD, 2 runs (80 atoms): 1,231 to 1,490 s each on 16 vCPUs (AMD EPYC, Intel Xeon).", "rev-vdW-DF2 search for a saddle and its ends in our DFT code, with the learned potential PET-MAD choosing the steps, 6 runs (80 atoms): 420 to 5,751 s each on 16 vCPUs (AMD EPYC, Intel Xeon).", "rev-vdW-DF2 relaxation of a slab in our DFT code (66 atoms): 29 s on 16 vCPUs (AMD EPYC).", "rev-vdW-DF2 single point on a slab in our DFT code, with a search for lower electronic states, 3 runs (66 to 80 atoms): 27 to 724 s each on 16 vCPUs (AMD EPYC, Intel Xeon).", "r²SCAN+rVV10 single point on a slab in our DFT code, with a search for lower electronic states, 2 runs (66 to 80 atoms): 185 to 363 s each on 16 vCPUs (AMD EPYC, Intel Xeon).", "optB88-vdW single point on a slab in our DFT code, with a search for lower electronic states, 2 runs (66 to 80 atoms): 40 to 92 s each on 16 vCPUs (AMD EPYC, Intel Xeon).", "RPBE single point on a slab in our DFT code, with a search for lower electronic states, 2 runs (66 to 80 atoms): 35 to 77 s each on 16 vCPUs (AMD EPYC, Intel Xeon).", "searches for saddles and their ends with a learned potential, and not DFT (80 atoms): 31 s on one shared H100.", "rev-vdW-DF2 force constants of an adsorbate by finite differences in our DFT code, 3 runs (80 atoms): 642 to 1,206 s each on 16 vCPUs (AMD EPYC, Intel Xeon)."]}